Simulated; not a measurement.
{"formula": "Y2MnCoGe2C", "space_group": "Cm", "property": "altermagnetism and spin splitting", "method": {"name": "r²SCAN", "program": "dft", "known_error": "Its classing of a given order agreed with a second analysis for all 137 antiferromagnets in our tests, so it is as sure as the calculated order and structure."}, "notes": ["In the calculated order, spins are parallel out to 2.84 Å, and opposed in all of the Co–Mn pairs at 3.66 Å and in none of the Co–Co pairs at 3.91 Å. The real crystal's pattern can be another.", "The remaining notes are on the crystal's structure and ground state.", "r²SCAN puts the magnetic metals Cr, Fe and Co too low in energy beside many of their compounds, so one that has been made can seem unstable, most of all where that element is among its competing phases.", "r²SCAN can give a metal moments that are too large, or that the real one lacks, and can choose the wrong order."], "structure": {"cell": {"a": 10.789, "b": 3.909, "c": 6.907, "beta": 127.31}, "sites": [["Y", "2a", 0, 0, 0], ["Y", "2a", 0.1257, 0, 0.579], ["Mn", "2a", 0.3659, 0, 0.206], ["Co", "2a", 0.7592, 0, 0.3723], ["Ge", "2a", 0.4054, 0, 0.5962], ["Ge", "2a", 0.7087, 0, 0.975], ["C", "2a", 0.5659, 0, 0.2927]], "relaxed_in": "r²SCAN", "starting_structure": "a calculated one from the Open Quantum Materials Database"}, "values": {"is_altermagnet": false, "largest_spin_moment_within_a_sphere_μB": 2.47}, "ground_state": {"method": "r²SCAN", "program": "dft", "energy_above_hull_meV_per_atom": 8, "magnetic_order": "antiferromagnetic"}, "notes_on_the_results": {"notes": ["It isn't an altermagnet, since a translation takes one spin's atoms to the other's, which makes the two spins' bands the same at every k-point. None of the orders that were searched is one."]}}